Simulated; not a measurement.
{"formula": "Sb2S3", "space_group": "Pnma", "property": "point defect", "of": {"defect": "N on S's site", "site": ["S", "4c", 0.376, 0.25, 0.5607]}, "method": {"name": "HSE06 supercell at one k-point, with the atoms relaxed from where r²SCAN+rVV10 left them after a search in PBEsol, and corrected for its size, with r²SCAN+rVV10's changes of energy in a larger supercell of 120 atoms", "program": "VASP 6.6.1, with our DFT code for the band gap and the permittivities, and pydefect 0.10.1 for the correction", "known_error": "Only two deep acceptors' levels were checked, which were 0.06 and 0.13 eV deeper than measured; those tests had no larger supercell and no relaxation in the hybrid."}, "notes": ["Charges from +3 to −1 were calculated, in a supercell of 60 atoms whose images lie 11.2 Å apart. There, at one mean-value k-point, away from Γ, VASP relaxed 77 defect structures with PBEsol, and then, with r²SCAN+rVV10, the best at each charge that the defect held. A relaxation stops, often at its first step in the second functional, once it is predicted to gain under 4 meV more in the first or 8 meV in the second, and that gain is counted. One that runs out of steps may have up to 50 meV left. The size correction (after Kumagai and Oba) uses a static permittivity of 11 to 124 by axis. Each of three sites of S had its own search through the charges. The numbers here are for the site S3, on which the defect costs least in r²SCAN+rVV10, to within 0.05 eV, at a charge of +3.", "Each charge's spin was chosen at a k-point that splits degenerate levels, and in PBEsol unless another came close there, so a higher one may be the true one. Only the nearest neighbours are listed, so longer bonds may be left out. An element's sites are numbered in the order in which the structure lists them.", "The remaining notes are on the crystal's structure and ground state.", "The gap in r²SCAN+rVV10 is typically 20 to 30% too narrow, by our tests."], "caution": "Some of these results are doubtful; see the notes after them.", "structure": {"cell": {"a": 11.472, "b": 3.841, "c": 11.215}, "sites": [["Sb", "4c", 0.029, 0.25, 0.1734], ["Sb", "4c", 0.3525, 0.25, 0.9652], ["S", "4c", 0.0496, 0.25, 0.6224], ["S", "4c", 0.2048, 0.25, 0.3092], ["S", "4c", 0.376, 0.25, 0.5607]], "relaxed_in": "r²SCAN+rVV10", "starting_structure": "a measured one from the Crystallography Open Database"}, "values": {"host_band_gap_eV": 1.83, "stable_charges": null, "transition_levels": [{"charges": "+3/+2", "above_valence_band_eV": null, "below_conduction_band_eV": null}, {"charges": "+2/-1", "above_valence_band_eV": null, "below_conduction_band_eV": null}]}, "ground_state": {"method": "r²SCAN+rVV10", "program": "our DFT code", "energy_above_hull_meV_per_atom": 0, "magnetic_order": "none"}, "notes_on_the_results": {"notes": ["VASP then relaxed the perfect cell and four of the defect's structures in HSE06, on the same lattice but without dispersion forces. The perfect cell's atoms moved by up to 0.04 Å, which gained 0.26 eV, and the defect's structures were given the same moves beforehand. The valence-band top is the perfect cell's highest level, moved by r²SCAN's step from its k-point to the true top. The gap of 1.83 eV is HSE06's by our DFT code on r²SCAN's structure, plus the 0.01 eV by which relaxing widened it at the cell's k-point. These values leave out spin–orbit coupling, which narrows the ground state's gap by 0.05 eV.", "The study in r²SCAN has these doubts. The closed shell at a charge of +1 came out unstable beside a stable open one, from whose structure it wasn't started. So a lower form or spin of it may have been missed, and its energy and levels aren't settled. A charge of 0 may be stable too, since there is only a bound on its energy. The hybrid started only from its structures, so a level beside a charge of +1 isn't settled here either.", "With r²SCAN+rVV10, VASP also relaxed the states that are stable or nearly so in a larger supercell, of 120 atoms whose images lie 16.0 Å apart, and corrected them likewise. That changed their energies by +0.22 eV at +3, +0.07 eV at +2, −0.03 eV at +1 and −0.06 eV at −1. HSE06 wasn't run in that cell, and its energies at those charges are given the same changes. A still larger cell might move a level by up to as much again, either way.", "As the Fermi level rises through the gap, the defect's charge seems to go from +3 to +2, then −1. (+3/+2) isn't settled, and came out 0.43 eV above the valence-band top and 1.40 eV below the conduction-band bottom. (+2/−1) isn't settled: at a charge of 0, the search for a trapped hole found only one that has at most a quarter of its orbital on any one atom, and whose depth this method can't give. Whatever that state's energy, the charges +1 and −1 cross 0.39 eV above the valence-band top and 1.44 eV below the conduction-band bottom, so the acceptor level is at least that deep. The charge of +2 may not be stable at all, since the state at a charge of 0 may lie lower.", "Counting from the valence-band top, the study from r²SCAN+rVV10's energies, in HSE06's gap of 1.82 eV on r²SCAN's structure, has (+3/+2) at 0.38 eV; (+2/−1) unsettled at 0.48 eV. Not all of that study's levels are settled.", "At a charge of −1, it has 3 Sb at 2.10 Å, where S had 2 Sb at 2.52 Å, and lies 0.7 Å off the site, and one Sb atom has moved 0.9 Å towards the defect's site. At a charge of +2, with one unpaired electron and 56% of the atoms' spin on one N and one S, it has 1 S at 1.64 Å and 2 Sb at 2.18 Å, where S had 2 Sb at 2.52 Å, and lies 0.4 Å off the site, and one S atom has moved 2.3 Å towards the defect's site. At a charge of +3, with two unpaired electrons and 64% of the atoms' spin on one S and one N, it has 1 S at 1.56 Å and 2 Sb at 2.28 Å, where S had 2 Sb at 2.52 Å, and lies 0.6 Å off the site, and one S atom has moved 2.6 Å towards the defect's site.", "The defect's own relaxation in HSE06 gained 0.09 eV at +3, 0.06 eV at +2, 0.07 eV at +1 and 0.05 eV at −1.", "At a charge of +3 and −1 at least one starting structure didn't settle, or rearranged the whole cell, and is left out.", "The levels on the other sites are only for information, and are from r²SCAN+rVV10's energies in the first supercell, counted from HSE06's valence-band top. On S2 it costs 0.19 eV less in mid-gap, and has (+1/−1) at 0.31 eV. On S1 it costs 0.13 eV less in mid-gap, and has (+3/−1) at 0.37 eV.", "These further numbers aren't settled. By HSE06's own states, at +3, +2, +1 and −1, (+2/−1) lies 0.58 eV above the valence-band top.", "The remaining notes are on the crystal's structure and ground state.", "Only estimates put some other structures of this formula higher, so one may still be lower. They rest partly on a stored DFT result in ABINIT's r²SCAN, shifted by a fit to the scale of our DFT code's r²SCAN+rVV10, and partly on a structure that a learned potential relaxed, and DFT didn't."]}, "run_times": {"this_property": ["Our DFT code, r²SCAN single point, 2 runs (20 atoms): 10 s (20 k-points) and 14 s (90 k-points) on 4 vCPUs.", "Our DFT code, r²SCAN single point with band energies, 6 runs (20 atoms): from 13 s (48 k-points, bands at 4 k-points) to 35 s (20 k-points, bands at 16 k-points) on 4 vCPUs, summing to 2.1 min.", "Our DFT code, HSE06 single point with band energies (20 atoms, 32 k-points, bands at 2 k-points): 1.9 min on 32 vCPUs (AMD EPYC).", "Our DFT code, r²SCAN DFPT Γ-point phonons, permittivity and Born charges with their ground state (20 atoms, 32 k-points, further k-points of its own for the field's response): 2.3 min on 16 vCPUs (AMD EPYC).", "Our DFT code, r²SCAN DFPT Γ-point phonons with their ground state (20 atoms, 126 k-points): 2.0 min on 16 vCPUs (AMD EPYC).", "pydefect, finite-size charge corrections, 104 runs: 2 to 5 s each on 4 vCPUs, summing to 5.0 min.", "Its runs, timed or not, include those on the perfect crystal, and the semilocal search for the defect's structures."]}}